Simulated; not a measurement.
{"formula": "Ag3AlSe3", "space_group": "P2_1/c", "property": "relaxed structure and formation energy", "method": {"name": "r²SCAN+rVV10", "program": "dft"}, "notes": ["The hull is built from a list of measured and predicted phases of these elements, in the same method. Most of those were relaxed by a learned potential and then loosely by DFT, which in a few left the potential's cell as it was.", "In our tests the cohesive energies of 22 transition metals missed by 0.4 eV per atom on average, and a compound carries its elements' errors in proportion.", "A label such as Ag1 counts that element's sites, in the structure's order.", "The formation energy is relative to fcc Ag, fcc Al and trigonal Se.", "Our list of phases has no other structure of this formula, so none was compared.", "r²SCAN+rVV10 puts Cu's and Ag's filled d levels too high, so such a compound's gap is typically 0.6 to 1.1 eV too narrow, and can close."], "caution": "Some of these results are doubtful; see the notes after them.", "values": {"formation_energy_eV_per_atom": -0.426, "energy_above_hull_meV_per_atom": 34, "cohesive_energy_eV_per_atom": 3.48, "band_gap_eV": 1.29, "gap_is_direct": false, "least_direct_gap_eV": 1.49, "density_g_per_cm3": 6.06, "volume_Å3_per_atom": 22.99, "magnetic_order": "none", "dimensions_of_bonding": 3, "is_polar": false, "nearest_neighbours_Å": {"Al–Se": 2.34, "Ag–Se": 2.53}, "neighbours": {"Ag1": "3 Se (1 at 2.58, 1 at 2.60 and 1 at 3.15 Å) and 4 Ag at 2.90 to 3.17 Å [1 more Se at 3.64 Å]", "Ag2": "4 Se (2 at 2.53 to 2.57 and 2 at 3.11 to 3.18 Å, the nearest two 167° apart) and 4 Ag at 2.92 to 3.17 Å [1 more Se at 3.72 Å]", "Ag3": "4 Se at 2.61 to 2.92 Å and 4 Ag at 2.90 to 3.09 Å", "Al": "4 Se at 2.34 to 2.44 Å [AlSe₄ tetrahedron, angles 97 to 115°]", "Se1": "1 Al at 2.34 Å and 4 Ag (2 at 2.53 to 2.61 and 2 at 3.15 to 3.18 Å)", "Se2": "2 Al at 2.43 and 2.44 Å and 3 Ag (1 at 2.58, 1 at 2.92 and 1 at 3.11 Å)", "Se3": "1 Al at 2.40 Å and 4 Ag at 2.57 to 2.80 Å"}, "shortest_distances_of_other_pairs_Å": {"Al–Al": 3.23, "Ag–Al": 3.41}, "lowest_mixture_of_other_formulas": [{"formula": "AgAlSe2", "space_group": "I-42d", "share_of_atoms": 0.571, "formation_energy_eV_per_atom": -0.712, "structure_is_from": "the Materials Project"}, {"formula": "Ag2Se", "space_group": "P2_12_12_1", "share_of_atoms": 0.429, "formation_energy_eV_per_atom": -0.125, "structure_is_from": "the Materials Project"}], "energy_above_that_mixture_meV_per_atom": 34}, "structure": {"cell": {"a": 6.989, "b": 13.207, "c": 9.906, "beta": 135.26}, "sites": [["Ag", "4e", 0.0217, 0.1722, 0.2798], ["Ag", "4e", 0.1247, 0.1515, 0.0421], ["Ag", "4e", 0.4404, 0.7154, 0.8464], ["Al", "4e", 0.0275, 0.074, 0.6431], ["Se", "4e", 0.1889, 0.5441, 0.7583], ["Se", "4e", 0.2818, 0.5767, 0.2031], ["Se", "4e", 0.3448, 0.2125, 0.8028]], "relaxed_in": "r²SCAN+rVV10", "before_relaxation": {"source": "a calculated one from the Alexandria database", "space_group": "P2_1/c", "cell": {"a": 7.212, "b": 13.096, "c": 9.775, "beta": 129.99}, "sites": [["Ag", "4e", 0.0136, 0.1994, 0.2994], ["Ag", "4e", 0.1377, 0.1388, 0.0722], ["Ag", "4e", 0.4752, 0.719, 0.8764], ["Al", "4e", 0.027, 0.0735, 0.6459], ["Se", "4e", 0.1811, 0.5597, 0.7401], ["Se", "4e", 0.2511, 0.5799, 0.1811], ["Se", "4e", 0.3324, 0.209, 0.7942]]}}, "notes_on_the_results": {"notes": ["DFT reaches this structure both by itself and after a learned potential has taken the relaxation's first steps. No distortion of lower symmetry was looked for, except any that an order of spins or orbitals brings, so the crystal may be unstable against one.", "The crystal's relaxation moved far from the starting structure.", "Through its 3 Se, Ag1 shares edges with 1 Ag and 1 Al, and corners with 6 Ag (Ag–Se–Ag 64 to 164°) and 2 Al. Through its 4 Se, Ag2 shares edges with 3 Ag, and corners with 5 Ag (Ag–Se–Ag 74 to 132°) and 5 Al. Through its 4 Se, Ag3 shares an edge with 1 Ag, and corners with 9 Ag (Ag–Se–Ag 64 to 164°) and 5 Al. Through its 4 Se, Al shares edges with 1 Ag and 1 Al, and corners with 12 Ag.", "No moments survive from a start with parallel spins.", "The band gap is indirect, from the zone-boundary point k = (0.5, 0, −1) to Γ. The least direct gap lies at Γ. Here k is in the reciprocal axes of the conventional cell."], "on_the_method": {"known_error": "On compounds with a large volume per atom in our tests, it missed measured formation enthalpies by 0.06 eV per atom and volumes by 1.7% on average. Its competing phases and elements may have used any of our builds. Put on one zero, their energies agreed within 0.13 meV per atom in nine of ten, but about one magnetic run in fifty ended in another state."}}, "run_times": {"relaxation_and_ground_state": ["The learned potential PET-MAD, first guess at the structure, which DFT may not use (28 atoms): 13 s on 4 vCPUs (AMD EPYC).", "r²SCAN+rVV10 single point, 3 runs (28 atoms): from 18 s (16 k-points, spin-polarised) to 23 s (64 k-points) on 16 vCPUs (AMD EPYC), summing to 61 s.", "r²SCAN+rVV10 relaxation, 3 runs (28 atoms): from 9 s (8 k-points, 2 steps) to 29 s (16 k-points, 7 steps) on 16 vCPUs (AMD EPYC), summing to 60 s.", "r²SCAN+rVV10 single point with band energies, 4 runs (28 atoms, 16 k-points): from 14 s (bands at 10 k-points) to 34 s (bands at 68 k-points) on 16 vCPUs (AMD EPYC), summing to 81 s.", "Together these used 55 vCPU-minutes."]}}